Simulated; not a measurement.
{"formula": "CaY2HfN4", "space_group": "P2/m", "property": "electric field gradients and quadrupole couplings", "method": {"name": "r²SCAN", "program": "dft", "known_error": "In our tests on 74 crystals, 83 quadrupole couplings of various elements lay typically 10% from the measured ones, and within 25% four times in five, though small ones can be far off."}, "notes": ["The gradients are for atoms at rest. Vzz is the tensor's principal value of largest size. A coupling is the size of eQVzz/h, for the isotope's tabulated quadrupole moment Q (Stone, IAEA, INDC(NDS)-0833, 2021). A site's number counts its element's sites in the structure's order.", "Spin–orbit coupling is left out, which can move the gradients at and beside Hf. In our tests it moved some heavy elements' by next to nothing, and Bi's in Bi₂Se₃ by over half."], "caution": "The crystal's structure or ground state is in some doubt; see the notes after the results.", "values": {"sites": {"Ca": {"Vzz_1e21_V_per_m2": -1.42, "asymmetry": 0.44, "isotope": "43Ca", "quadrupole_coupling_size_MHz": 1.4, "highest_NQR_line_MHz": 0.293}, "Y1": {"Vzz_1e21_V_per_m2": -2.12, "asymmetry": 0.63}, "Y2": {"Vzz_1e21_V_per_m2": 3.53, "asymmetry": 0.22}, "Hf": {"Vzz_1e21_V_per_m2": -17.5, "asymmetry": 0.27, "isotope": "177Hf", "quadrupole_coupling_size_MHz": 1430, "highest_NQR_line_MHz": 304}, "N1": {"Vzz_1e21_V_per_m2": -2.0, "asymmetry": 0.09, "Vzz_axis": "along its bonds to Ca and Y", "isotope": "14N", "quadrupole_coupling_size_MHz": 0.986, "highest_NQR_line_MHz": 0.762}, "N2": {"Vzz_1e21_V_per_m2": 1.12, "asymmetry": 0.18, "Vzz_axis": "along its bonds to Hf and Y", "isotope": "14N", "quadrupole_coupling_size_MHz": 0.553, "highest_NQR_line_MHz": 0.44}}}, "structure": {"cell": {"a": 5.829, "b": 3.386, "c": 5.889, "beta": 108.99}, "sites": [["Ca", "1a", 0, 0, 0], ["Y", "1e", 0.5, 0.5, 0], ["Y", "1g", 0.5, 0, 0.5], ["Hf", "1f", 0, 0.5, 0.5], ["N", "2m", 0.2366, 0, 0.7317], ["N", "2n", 0.245, 0.5, 0.2717]], "relaxed_in": "r²SCAN", "starting_structure": "a calculated one from the Alexandria database"}, "ground_state": {"method": "r²SCAN", "program": "dft", "energy_above_hull_meV_per_atom": 95, "magnetic_order": "none"}, "notes_on_the_results": {"notes": ["By Löwdin's projections, N1's p orbital along the axis of Vzz holds 1.46 electrons, and the two across it 1.41 each on average; N2's p orbital along the axis of Vzz holds 1.42 electrons, and the two across it 1.43 each on average. These counts move charge from anions to cations, so they compare only between sites with like neighbours, and to about 0.03 electron. In our tests an imbalance of under 0.2 electron followed the gradient poorly.", "At Ca, Y1, Y2 and Hf, a coarser mesh of k-points may change the gradient by up to a quarter, or by 0.04 × 10²¹ V/m² where it is small.", "The remaining notes are on the crystal's structure and ground state.", "The ground state's bands, in r²SCAN, touch or overlap only slightly, and that functional can close a real gap."]}, "run_times": {"this_property": ["r²SCAN single point with electric field gradients, 2 runs (8 atoms): 18 s (1,760 k-points) and 29 s (3,456 k-points) on 16 vCPUs (AMD EPYC).", "r²SCAN single point (8 atoms, 864 k-points): 10 s on 16 vCPUs (AMD EPYC).", "Together these used 15 vCPU-minutes."]}}